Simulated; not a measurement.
{"material": "SrVO₃ on AlGaN₂(0001)", "family": "contacts to nitride semiconductors", "design": {"semiconductor": "AlGaN2", "face": "(0001)", "contact": "SrVO3"}, "name": "SrVO₃ on AlGaN₂(0001)", "semiconductor": "AlGaN2", "semiconductor_face": "(0001)", "contact": "SrVO3", "contact_structure": "relaxed from COD 1512117", "contact_space_group": "Pm-3m", "spin": "none, so any magnetic order is left out", "terminating_element": null, "segregated_element": null, "method": "Periodic cells of alternating semiconductor and contact, each with two interfaces and its own orientation of the contact, which takes the strain. The learned potential PET-MAD chose each cell's endings and arrangement. Our DFT code then relaxed all but the semiconductor's middle in r²SCAN (PAW, 480 eV). A barrier joins r²SCAN's Fermi level to the bulk's HSE06 band edges through the electrostatic potential in that middle, with spin–orbit coupling in the valence edge. It is the named face's, and the interface energy is the mean of that face's and the opposite one's. The interface energy is against the bulk semiconductor and the strained contact, whose strain energy is the learned potential's, at the chemical potentials given, which are in the middle of any range that is left free, and against the pure element for any added atoms. That with no reservoir has each cell at the potentials that favour it least, of those that the two crystals allow with the difference between the two mixed elements held as given. A relaxation has settled once its forces are under 0.12 eV/Å and the next step promises under 0.03 eV, or once they are under 0.35 eV/Å and two steps have gained under 0.03 eV.", "check_against_measurements": {"summary": "This method failed its comparison with measurements on such contacts. Against published electron barriers of 13 contacts on GaN and AlN, it was 1.16 eV off (root mean square), though studies of n-type and p-type layers differ by more than that among themselves. Within one study, the difference between two contacts was 1.00 eV off, which is worse than the 0.42 eV of predicting none. AlGaN₂, BN, most compounds and interface energies are unchecked. That comparison came before the search was made to favour stoichiometric faces, and a rerun of most of its cases was still worse than predicting none. The calculated gaps of GaN and AlN are 3.15 and 5.61 eV, against a measured 3.43 (Liu et al., MRS Proceedings) and 6.02 (Physical Review B 82, 075208, 2010). So these values are this method's, and aren't known to be a real contact's.", "properties": {}}, "notes": ["across this face the ordered alloy is a stack of pure planes, and each face is tried with only three of its four endings, so which parent compound's layer the contact meets, and a surplus of up to a plane, needn't be a preference", "on this polar face the barrier is rough, as the potential's slope in the semiconductor's middle is followed in a straight line to the face", "every interface is clean and at 0 K; the search lets the outer 3 to 4 Å of each crystal mix, which for a reactive metal can take up most or all of the contact, as that may be only 11 Å thick", "the search is short and can miss the lowest arrangement, and the barriers have no image lowering or band bending", "the k-mesh is shifted to leave out the zone's centre, so states at a band's very edge aren't sampled; a negative barrier means that the Fermi level lies in the band, and its size is rough", "VASP supplied the band edges' small steps from the k-mesh to the true extrema, and the spin–orbit shift", "the two mixed elements' chemical potentials differ as the energies of formation of AlN and GaN do, or as nearly as the contact allows", "in choosing the cells, any more or less N than a stoichiometric face has was priced at whichever end of the semiconductor's range of chemical potentials favours it least", "AlGaN₂ is an ordered crystal, which stands for the alloy with equal parts", "the search could add or remove outer atoms, so the element that meets the contact needn't be the one that usually ends this face"], "caution": "Some of these results are doubtful; see the notes after them.", "electron_barrier_eV": 0.95, "hole_barrier_eV": 3.24, "hse06_band_gap_eV": 4.18, "interface_energy_J_per_m2": -0.86, "interface_energy_with_no_reservoir_J_per_m2": 4.46, "values_are": "means over the cells", "cells_without_a_result": 0, "barrier_standard_error_eV": 0.27, "barrier_standard_error_is": "from the 0.27 eV by which such a contact's cells usually scatter", "chemical_potentials_against_the_elements_eV": {"Al": -2.6, "Ga": -0.65, "N": -0.65, "Sr": -5.05, "V": -5.05, "O": -1.68}, "cells": [{"contact_face": "(111)", "contact_strains_percent": [0.6, 0.6], "area_angstrom2": 25.7, "formula": "Al15Ga15N27O18Sr4V5", "electron_barrier_eV": 0.95, "hole_barrier_eV": 3.24, "interface_energy_J_per_m2": -0.86, "rough_electron_barrier_at_the_opposite_face_eV": 3.88, "k_mesh": [6, 6, 1], "largest_force_eV_per_angstrom": 0.074, "relaxation_settled": true, "thickest_mixed_layer_angstrom": 0.8, "contact_atoms": 27, "contact_atoms_over_3.6_angstrom_from_the_semiconductors": 13, "structure_from_the_learned_potential": {"lattice_angstrom": [[0.0, 5.448, 0.0], [-4.718, -2.724, 0.0], [1.387, 1.535, 36.865]], "species": ["Sr", "O", "O", "O", "V", "O", "O", "O", "Al", "Al", "N", "N", "N", "Ga", "Ga", "Ga", "N", "N", "N", "Al", "Al", "Al", "N", "N", "N", "Ga", "Ga", "Ga", "N", "N", "N", "Al", "Al", "Al", "N", "N", "N", "Ga", "Ga", "Ga", "N", "N", "N", "Al", "Al", "Al", "N", "N", "N", "Ga", "Ga", "Ga", "N", "N", "N", "Al", "Al", "Al", "N", "N", "N", "Ga", "Ga", "Ga", "O", "O", "O", "Al", "V", "O", "O", "O", "Sr", "V", "O", "O", "O", "Sr", "V", "O", "O", "O", "Sr", "V"], "cartesian_positions_angstrom": [[-2.56, 1.004, -15.55], [-0.204, 2.443, -15.69], [-2.487, 3.728, -15.68], [-0.206, 5.105, -15.353], [-0.981, 3.733, -14.658], [-2.338, 1.43, -13.162], [-0.028, 2.91, -13.148], [-2.157, 4.17, -13.143], [-3.112, 0.058, -12.428], [-1.583, 2.707, -12.275], [-3.15, -0.007, -10.572], [-1.576, 2.718, -10.467], [0.001, 0.0, -10.447], [-1.546, -0.877, -9.865], [-4.702, -0.95, -9.856], [-3.192, 1.817, -9.856], [-1.59, -0.912, -7.881], [-4.713, -0.894, -7.877], [-3.135, 1.801, -7.877], [-0.001, -0.002, -7.348], [-1.573, 2.724, -7.328], [-3.145, -0.002, -7.31], [-3.146, -0.0, -5.409], [-0.002, -0.0, -5.432], [-1.574, 2.724, -5.42], [-4.72, -0.911, -4.768], [-1.57, 4.54, -4.768], [-3.148, 1.819, -4.768], [-4.718, -0.908, -2.798], [-1.573, 4.54, -2.798], [-3.145, 1.816, -2.798], [-3.145, 0.0, -2.226], [0.0, 0.0, -2.226], [-1.573, 2.724, -2.226], [-3.145, 0.0, -0.334], [0.0, 0.0, -0.334], [-1.573, 2.724, -0.334], [-4.718, -0.908, 0.334], [-1.573, 4.54, 0.334], [-3.145, 1.816, 0.334], [-4.718, -0.908, 2.3], [-1.573, 4.54, 2.3], [-3.145, 1.816, 2.3], [-3.145, 0.0, 2.872], [0.0, 0.0, 2.872], [-1.573, 2.724, 2.872], [-3.145, -0.0, 4.778], [-0.002, 0.0, 4.776], [-1.574, 2.726, 4.772], [-4.722, -0.907, 5.419], [-1.572, 4.539, 5.426], [-3.145, 1.819, 5.419], [-3.141, 1.821, 7.396], [-0.005, 1.818, 7.398], [-1.57, 4.536, 7.414], [-3.151, 0.005, 7.934], [-4.71, -2.719, 7.948], [-1.574, 2.718, 7.961], [-3.157, 0.006, 9.832], [-4.702, -2.711, 9.858], [-1.578, 2.714, 9.906], [-1.579, -0.891, 10.412], [-4.705, -0.895, 10.494], [-3.153, 1.794, 10.511], [-1.523, -0.651, 12.283], [-3.362, 1.654, 12.388], [-4.536, -1.019, 12.402], [-4.648, 2.728, 13.081], [-2.982, -0.196, 13.473], [-3.466, -1.813, 14.445], [-1.144, -0.082, 14.532], [-3.708, 0.89, 14.743], [-1.301, 2.496, 14.638], [-4.349, 2.457, 15.842], [-0.345, 1.182, 16.8], [-2.77, 2.457, 16.831], [-0.49, 3.919, 16.906], [-2.789, -0.255, 16.9], [-1.209, 2.474, 17.999], [-2.049, 3.786, 19.135], [-4.358, -0.266, 19.11], [-1.981, 1.064, 18.994], [-4.352, 2.489, 19.034], [-2.748, -0.195, 20.178]]}, "structure_relaxed_in_r2scan": {"lattice_angstrom": [[0.0, 5.448, 0.0], [-4.718, -2.724, 0.0], [1.398, 1.59, 36.849]], "species": ["Sr", "O", "O", "O", "V", "O", "O", "O", "Al", "Al", "N", "N", "N", "Ga", "Ga", "Ga", "N", "N", "N", "Al", "Al", "Al", "N", "N", "N", "Ga", "Ga", "Ga", "N", "N", "N", "Al", "Al", "Al", "N", "N", "N", "Ga", "Ga", "Ga", "N", "N", "N", "Al", "Al", "Al", "N", "N", "N", "Ga", "Ga", "Ga", "N", "N", "N", "Al", "Al", "Al", "N", "N", "N", "Ga", "Ga", "Ga", "O", "O", "O", "Al", "V", "O", "O", "O", "Sr", "V", "O", "O", "O", "Sr", "V", "O", "O", "O", "Sr", "V"], "cartesian_positions_angstrom": [[-2.592, 0.95, -15.531], [-0.231, 2.41, -15.684], [-2.507, 3.692, -15.676], [-0.234, 5.066, -15.36], [-1.007, 3.695, -14.649], [-2.324, 1.452, -13.168], [-0.02, 2.932, -13.147], [-2.157, 4.187, -13.147], [-3.101, 0.083, -12.415], [-1.578, 2.725, -12.259], [-3.144, 0.003, -10.569], [-1.572, 2.728, -10.459], [0.005, 0.008, -10.451], [-1.542, -0.866, -9.855], [-4.697, -0.942, -9.852], [-3.188, 1.826, -9.848], [-1.586, -0.905, -7.877], [-4.71, -0.89, -7.876], [-3.136, 1.807, -7.874], [0.001, 0.004, -7.34], [-1.571, 2.728, -7.323], [-3.144, 0.003, -7.303], [-3.144, 0.002, -5.405], [0.001, 0.002, -5.426], [-1.572, 2.726, -5.416], [-4.719, -0.909, -4.77], [-1.569, 4.542, -4.77], [-3.146, 1.82, -4.77], [-4.718, -0.908, -2.798], [-1.573, 4.54, -2.798], [-3.145, 1.816, -2.798], [-3.145, 0.0, -2.226], [0.0, 0.0, -2.226], [-1.573, 2.724, -2.226], [-3.145, 0.0, -0.334], [0.0, 0.0, -0.334], [-1.573, 2.724, -0.334], [-4.718, -0.908, 0.334], [-1.573, 4.54, 0.334], [-3.145, 1.816, 0.334], [-4.718, -0.908, 2.3], [-1.573, 4.54, 2.3], [-3.145, 1.816, 2.3], [-3.145, 0.0, 2.872], [0.0, 0.0, 2.872], [-1.573, 2.724, 2.872], [-3.14, -0.004, 4.781], [0.003, -0.003, 4.779], [-1.569, 2.723, 4.775], [-4.717, -0.91, 5.42], [-1.567, 4.534, 5.425], [-3.139, 1.815, 5.419], [-3.132, 1.814, 7.394], [0.005, 1.812, 7.395], [-1.561, 4.529, 7.408], [-3.141, -0.003, 7.94], [-4.701, -2.727, 7.95], [-1.564, 2.711, 7.968], [-3.141, -0.005, 9.835], [-4.688, -2.723, 9.852], [-1.563, 2.704, 9.902], [-1.563, -0.902, 10.434], [-4.69, -0.908, 10.502], [-3.14, 1.784, 10.522], [-1.496, -0.672, 12.29], [-3.341, 1.658, 12.394], [-4.509, -1.036, 12.394], [-4.641, 2.719, 13.106], [-2.981, -0.184, 13.475], [-3.489, -1.801, 14.453], [-1.19, -0.058, 14.539], [-3.758, 0.92, 14.724], [-1.324, 2.502, 14.636], [-4.383, 2.464, 15.851], [-0.374, 1.19, 16.802], [-2.8, 2.46, 16.835], [-0.521, 3.927, 16.906], [-2.815, -0.246, 16.877], [-1.233, 2.48, 18.007], [-2.068, 3.79, 19.136], [-4.386, -0.254, 19.11], [-2.002, 1.068, 19.0], [-4.371, 2.494, 19.027], [-2.767, -0.191, 20.173]]}}], "notes_on_the_results": {"notes": ["a negative interface energy may mean that the two crystals gain by reacting, or may come from where a free chemical potential was put in its range. The barrier is that of the arrangements found, and another search could give a different one", "the search could add or remove atoms at the chemical potentials given, as if from a reservoir, and the interface energy includes what that gained; had the two crystals been their only source, with pure elements left over or the alloy's proportions shifted, the same cells would give 4.46 J/m², or less if those elements reacted in turn"]}, "run_times": ["structure search with the learned potential PET-MAD, 2 runs (84 to 148 atoms): 387 to 576 s each on 16 vCPUs (AMD EPYC, Intel Xeon).", "r²SCAN relaxation in our DFT code (84 atoms): 227 s on 16 vCPUs (Intel Xeon).", "r²SCAN single point in our DFT code (84 atoms): 208 s on 16 vCPUs (Intel Xeon)."]}